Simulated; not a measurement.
{"material": "amorphous As₄₇Te₃₁Se₂₂", "family": "selector and phase-change alloys", "design": {"base": "As", "second": "Se", "second_percent": 22, "third": "Te", "third_percent": 31, "fourth": null, "fourth_percent": 0}, "nominal_atomic_percent": {"As": 47.0, "Se": 22.0, "Te": 31.0}, "method": "One cell of this glass, which learned potentials quenched from the melt and DFT then relaxed. One cell's values scatter about the glass's. The melts were cooled under a load, which was chosen to bring six trial glasses near their measured densities. So fast a quench leaves more disorder than a real glass has, and the composition may really crystallise or unmix. VASP then calculated the cells in r²SCAN+rVV10 at one k-point, without spin. A cell counts as relaxed if no force is over 0.15 eV/Å. A learned potential proposes how the ions follow a strain or a field, and directions in which it slides are pinned. That can leave one cell's modulus a fifth too high. The moduli are Voigt's averages, an upper bound. Neighbours are counted within 0.4 Å of the sum of their covalent radii but not across four-membered rings, and their means are over the atoms. The mean bond length averages each kind of bond's median. The formation energy is from the elements' crystals and molecules, whose runs had their own cutoff and k-meshes, with no correction. The electrons' responses are plain r²SCAN's. The spectrum is of independent electrons on a finer mesh, with the empty bands raised by HSE06's shift. Tauc's line is fitted where α is 100,000 to 400,000 per cm. The index is at 1550 nm, from that spectrum alone. The index leaves out the defects' absorption, below the Tauc gap or under 0.25 eV in r²SCAN. A nearly gapless cell's index can be a fifth from the others'.", "check_against_measurements": {"summary": "Against measurements on chalcogenide films and glasses, this method's mean error, and its root-mean-square error in a change, were: density 3% low and 4% (32 cases, and 1 with no value); Young's modulus 14% low and 20% (32 cases); index 7% high and 11% (18 cases); dielectric constant κ 4% high and 24% (8 cases, and 2 with no value); Tauc gap 22% low and 29% (27 cases). Over amorphous materials of all sorts, they were 1% high and 2% for 50 bond lengths, and 1% high and 13% for 53 coordination numbers. Between like materials the Tauc gap did no better than predicting no change. There were too few cases to judge dielectric constant κ. No formation energy or thermal conductivity was compared.", "properties": {"density": {"bar": "met", "least_change_taken_as_resolved": "10%"}, "Young's modulus": {"bar": "missed, with an error in a change of 20%, against a bar of 13% and 44% for predicting no change", "least_change_taken_as_resolved": "22%"}, "refractive index": {"bar": "missed, with an error in a change of 11%, against a bar of 3.5% and 22% for predicting no change", "least_change_taken_as_resolved": "13%"}, "mean bond length": {"bar": "missed, with an error in a change of 2.7% among films, against a bar of 2% and 22% for predicting no change", "least_change_taken_as_resolved": "4%"}, "mean coordination number": {"bar": "missed, with an error in a change of 13% (15% among films), against a bar of 10% and 69% for predicting no change", "least_change_taken_as_resolved": "17%"}}, "failed": {"Tauc gap, between like materials": "an error in a change of 29%, against a bar of 9% and 24% for predicting no change"}}, "atoms_in_the_cell": {"As": 46, "Se": 22, "Te": 31}, "density_g_per_cm3": 4.98, "youngs_modulus_gpa": 18.781, "mean_coordination": 2.465, "mean_bond_length_angstrom": 2.55, "formation_energy_ev_per_atom": 0.057, "refractive_index": 3.534, "tauc_gap_ev": 0.985, "bulk_modulus_gpa": 16.434, "shear_modulus_gpa": 7.171, "hse06_gap_between_levels_at_gamma_ev": 1.295, "failures": ["It gave no response to a field. The electrons didn't reach self-consistency."], "structure_from_the_learned_potential": {"cubic_cell_side_angstrom": 14.407, "positions_angstrom": {"As": [[2.966, 8.379, 8.171], [2.561, 10.363, 5.249], [4.099, 6.04, 0.426], [11.989, 5.497, 0.638], [1.803, 12.029, 14.298], [6.594, 1.946, 13.476], [14.235, 13.938, 12.128], [6.675, 7.837, 2.297], [1.698, 6.683, 4.783], [13.215, 1.2, 3.454], [12.476, 9.323, 10.702], [4.669, 2.962, 5.967], [8.784, 1.217, 12.585], [7.597, 6.908, 13.545], [10.449, 12.142, 2.911], [11.705, 1.886, 6.817], [4.75, 10.723, 2.295], [11.516, 2.227, 10.637], [2.202, 3.224, 3.49], [11.804, 11.268, 12.081], [9.961, 10.171, 13.35], [8.099, 5.965, 1.394], [7.989, 1.167, 6.399], [0.127, 13.506, 2.872], [13.892, 12.07, 8.287], [4.885, 8.91, 11.369], [1.928, 12.112, 7.872], [7.83, 4.527, 5.375], [8.95, 8.313, 5.232], [10.369, 6.642, 9.511], [4.71, 7.269, 9.526], [6.128, 1.556, 9.708], [5.273, 14.092, 8.336], [4.492, 11.906, 5.706], [7.41, 2.059, 2.776], [3.611, 2.58, 1.48], [2.455, 2.638, 7.081], [10.035, 5.129, 6.39], [6.917, 10.502, 8.905], [8.318, 12.354, 11.533], [6.8, 8.005, 8.406], [9.799, 0.906, 0.42], [5.579, 0.673, 6.104], [13.163, 6.716, 13.21], [8.485, 13.339, 5.365], [12.88, 3.186, 12.467]], "Se": [[2.444, 10.183, 2.863], [0.051, 10.394, 9.861], [7.056, 6.752, 4.976], [9.272, 2.981, 1.536], [8.379, 9.939, 11.51], [8.36, 9.372, 3.119], [2.586, 1.163, 4.504], [1.392, 12.487, 5.545], [4.831, 10.948, 10.016], [5.027, 12.763, 3.545], [1.368, 14.21, 0.942], [10.544, 12.754, 10.672], [10.689, 6.721, 4.713], [8.004, 6.737, 10.115], [6.735, 8.933, 0.093], [13.838, 1.178, 5.814], [11.182, 3.468, 5.083], [8.852, 12.291, 13.902], [2.611, 4.205, 14.402], [0.108, 2.879, 2.3], [2.012, 12.9, 12.045], [10.102, 14.326, 3.836]], "Te": [[10.721, 7.036, 12.193], [5.426, 5.693, 12.654], [12.564, 12.449, 1.414], [1.535, 5.116, 10.704], [12.307, 1.304, 14.262], [2.433, 8.048, 0.15], [5.279, 0.327, 11.879], [8.554, 0.641, 8.921], [9.565, 3.605, 11.883], [14.325, 8.311, 5.717], [5.633, 4.02, 2.367], [3.489, 3.746, 9.369], [10.906, 9.06, 8.605], [13.797, 5.955, 2.478], [0.803, 6.918, 8.732], [13.352, 9.142, 14.186], [3.916, 7.277, 5.988], [2.32, 8.862, 11.956], [10.309, 7.402, 1.308], [13.727, 14.378, 9.57], [2.69, 0.073, 8.806], [13.514, 8.742, 2.692], [4.416, 11.8, 14.325], [6.426, 4.225, 7.6], [11.331, 10.799, 5.087], [6.483, 0.27, 1.08], [6.497, 10.33, 6.26], [0.812, 4.567, 6.079], [12.606, 3.615, 8.681], [0.807, 1.981, 12.22], [10.261, 12.462, 7.082]]}}, "structure_relaxed_by_dft": {"cubic_cell_side_angstrom": 14.498, "positions_angstrom": {"As": [[3.061, 8.097, 8.212], [2.585, 10.255, 5.437], [4.231, 6.483, 0.595], [11.955, 5.621, 0.462], [1.947, 12.049, 0.14], [6.531, 1.86, 13.445], [0.23, 14.322, 12.744], [6.794, 7.935, 2.326], [1.499, 6.634, 4.77], [13.437, 1.218, 3.465], [12.421, 9.582, 10.937], [4.664, 2.879, 6.236], [8.832, 1.334, 12.592], [7.687, 6.917, 13.641], [10.606, 12.377, 2.734], [11.682, 1.778, 6.542], [4.86, 10.71, 2.531], [11.738, 1.654, 10.351], [2.32, 3.159, 3.749], [11.714, 11.59, 12.26], [9.803, 10.555, 13.539], [8.227, 6.07, 1.428], [8.003, 1.199, 6.319], [0.193, 13.575, 2.986], [13.811, 12.638, 8.799], [4.968, 8.783, 11.299], [1.668, 12.212, 8.057], [7.828, 4.569, 5.41], [8.974, 8.334, 5.269], [10.689, 6.918, 9.156], [4.952, 7.042, 9.508], [6.255, 1.373, 9.763], [5.433, 14.014, 8.329], [4.426, 11.94, 5.899], [7.477, 2.206, 2.774], [3.687, 2.869, 1.672], [2.616, 2.538, 7.594], [10.129, 5.102, 6.288], [6.983, 10.374, 8.872], [8.203, 12.161, 11.165], [6.909, 7.916, 8.244], [9.804, 0.943, 0.324], [5.599, 0.59, 6.119], [13.249, 6.712, 13.102], [8.57, 13.508, 5.158], [12.049, 3.362, 12.143]], "Se": [[2.583, 9.993, 3.024], [14.418, 10.817, 10.161], [7.059, 6.789, 4.97], [9.313, 3.047, 1.44], [8.593, 9.807, 11.569], [8.497, 9.464, 3.175], [2.563, 1.047, 4.697], [1.132, 12.259, 5.752], [4.806, 10.761, 9.811], [4.829, 12.805, 3.716], [1.678, 14.262, 1.22], [10.514, 12.831, 10.616], [10.671, 6.741, 4.604], [8.307, 6.624, 9.769], [6.787, 8.958, 0.068], [13.976, 1.305, 5.828], [11.198, 3.463, 4.88], [8.42, 12.536, 13.566], [2.526, 4.795, 0.71], [0.24, 2.919, 2.426], [2.114, 12.831, 12.347], [10.255, 0.041, 3.719]], "Te": [[10.915, 7.063, 11.844], [5.393, 5.754, 12.888], [12.756, 12.803, 1.304], [1.132, 3.94, 11.199], [12.251, 1.6, 14.118], [2.254, 8.191, 14.447], [5.571, 14.451, 11.886], [8.651, 0.63, 8.799], [9.493, 3.864, 12.177], [14.247, 8.479, 5.414], [5.722, 4.236, 2.578], [3.506, 3.705, 9.794], [11.01, 9.443, 8.629], [13.768, 6.104, 2.305], [0.873, 6.631, 8.727], [13.463, 9.184, 13.874], [3.821, 7.107, 5.923], [2.384, 8.587, 11.731], [10.362, 7.601, 1.008], [14.224, 0.532, 10.211], [2.911, 0.005, 8.815], [13.677, 8.89, 2.646], [4.539, 11.759, 0.111], [6.577, 4.074, 7.701], [11.323, 10.92, 4.922], [6.461, 0.405, 1.158], [6.713, 10.69, 6.235], [0.714, 4.895, 6.579], [12.352, 3.405, 8.532], [1.437, 2.167, 13.287], [10.287, 12.599, 6.902]]}}, "run_times": ["melt and quench on a learned NEP in LAMMPS, and an anneal on PET-MAD-S 1.6, 6 runs (99 to 101 atoms): 1,019 to 1,136 s each on 4 vCPUs (AMD EPYC).", "r²SCAN+rVV10 relaxation in VASP, 6 runs (99 to 101 atoms): 619 to 2,811 s each on 16 vCPUs (AMD EPYC, Intel Xeon).", "r²SCAN response to a field in VASP, 2 runs (99 to 101 atoms): 2,340 to 8,914 s each on 16 vCPUs (AMD EPYC).", "r²SCAN+rVV10 force constants in VASP, 2 runs (99 to 101 atoms): 684 to 787 s each on 16 vCPUs (AMD EPYC).", "r²SCAN+rVV10 elastic constants in VASP, 6 runs (99 to 101 atoms): 851 to 1,628 s each on 16 vCPUs (AMD EPYC).", "HSE06 levels in VASP, 4 runs (99 to 101 atoms): 153 to 280 s each on 16 vCPUs (AMD EPYC, Intel Xeon).", "r²SCAN optical spectrum in VASP, 4 runs (99 to 101 atoms): 415 to 1,018 s each on 16 vCPUs (AMD EPYC).", "r²SCAN response to a field in VASP, with no result, 2 runs: 186 to 7,729 s each on 16 vCPUs (AMD EPYC)."]}